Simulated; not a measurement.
{"material": "amorphous Ge₄₅Ti₄₀Si₁₅ oxide", "family": "optical oxide films and glasses", "design": {"base": "Ge", "second": "Si", "second_percent": 15, "third": "Ti", "third_percent": 40, "fourth": null, "fourth_percent": 0}, "nominal_atomic_percent": {"Ge": 15.0, "O": 66.67, "Si": 5.0, "Ti": 13.33}, "method": "One cell of this glass, which learned potentials quenched from the melt and DFT then relaxed. One cell's values scatter about the glass's. Springs kept the hot anions from pairing. So fast a quench leaves more disorder than a real glass has, and the composition may really crystallise or unmix. VASP then calculated the cells in r²SCAN+rVV10 at one k-point, without spin. A cell counts as relaxed if no force is over 0.15 eV/Å. A learned potential proposes how the ions follow a strain or a field, and directions in which it slides are pinned. That can leave one cell's modulus a fifth too high. The moduli are Voigt's averages, an upper bound. Neighbours are counted within 1.32 times the cation's usual distance to its three nearest anions, and their means are over the cations. The mean bond length averages each kind of bond's median. The formation energy is from the elements' crystals and molecules, whose runs had their own cutoff and k-meshes, with no correction. The electrons' responses are plain r²SCAN's. The spectrum is of independent electrons on a finer mesh, with the empty bands raised by HSE06's shift. Tauc's line is fitted where α is 30,000 to 200,000 per cm, and no gap is given where it ends well below the cells' lowest transitions. The index is at 633 nm, from ε∞ in a finite field, with that spectrum's dispersion.", "check_against_measurements": {"summary": "Against measurements on dense films and bulk glasses of oxides and oxynitrides, this method's mean error, and its root-mean-square error in a change, were: density 1% low and 5% (45 cases); Young's modulus 18% low and 21% (29 cases); index 1% high and 3% (34 cases); dielectric constant κ 3% low and 37% (76 cases); Tauc gap 13% low and 23% (31 cases, and 1 with no value). Over amorphous materials of all sorts, they were 1% high and 2% for 50 bond lengths, and 1% high and 13% for 53 coordination numbers. No formation energy or thermal conductivity was compared.", "properties": {"density": {"bar": "met", "least_change_taken_as_resolved": "12%"}, "Young's modulus": {"bar": "missed, with an error in a change of 21% (23% among films), against a bar of 11% and 64% for predicting no change", "least_change_taken_as_resolved": "26%"}, "refractive index": {"bar": "missed, with an error in a change of 4.1% among films, against a bar of 3.5% and 19% for predicting no change", "least_change_taken_as_resolved": "7%"}, "dielectric constant κ": {"bar": "missed, with an error in a change of 37% (45% among films), against a bar of 15% and 90% for predicting no change", "least_change_taken_as_resolved": "57%"}, "Tauc gap": {"bar": "missed, with an error in a change of 23%, against a bar of 9% and 39% for predicting no change", "least_change_taken_as_resolved": "26%"}, "mean bond length": {"bar": "missed, with an error in a change of 2.7% among films, against a bar of 2% and 22% for predicting no change", "least_change_taken_as_resolved": "4%"}, "mean coordination number": {"bar": "missed, with an error in a change of 13% (15% among films), against a bar of 10% and 69% for predicting no change", "least_change_taken_as_resolved": "17%"}}}, "atoms_in_the_cell": {"Ge": 15, "O": 66, "Si": 5, "Ti": 13}, "density_g_per_cm3": 3.538, "youngs_modulus_gpa": 63.084, "mean_coordination": 4.576, "mean_bond_length_angstrom": 1.809, "formation_energy_ev_per_atom": -2.495, "bulk_modulus_gpa": 44.163, "shear_modulus_gpa": 24.995, "failures": [], "structure_from_the_learned_potential": {"cubic_cell_side_angstrom": 11.216, "positions_angstrom": {"Ge": [[7.283, 8.171, 9.551], [3.925, 3.708, 0.026], [4.203, 1.251, 8.998], [6.153, 5.827, 0.368], [1.146, 9.83, 3.317], [4.335, 7.152, 2.5], [7.385, 6.862, 6.511], [0.31, 2.44, 4.364], [9.883, 8.517, 1.444], [10.154, 11.047, 5.125], [10.012, 7.291, 7.929], [1.436, 3.01, 1.467], [1.271, 7.886, 11.174], [3.006, 10.194, 7.37], [0.918, 3.579, 7.114]], "O": [[0.121, 11.182, 9.171], [2.559, 9.074, 11.077], [4.028, 8.839, 2.154], [5.763, 7.142, 3.483], [5.787, 8.745, 8.84], [10.174, 3.169, 9.595], [10.078, 10.743, 6.82], [6.971, 10.817, 0.904], [8.274, 9.1, 10.555], [9.994, 1.587, 4.865], [3.121, 3.515, 1.554], [5.699, 6.95, 6.868], [8.42, 11.212, 9.065], [10.9, 8.559, 11.196], [11.094, 8.689, 2.795], [9.037, 3.606, 1.658], [1.971, 8.557, 4.172], [0.08, 5.958, 3.924], [0.387, 4.402, 1.494], [8.769, 1.047, 2.544], [4.352, 2.043, 7.427], [9.861, 6.682, 1.564], [5.799, 0.652, 9.434], [10.414, 6.944, 6.256], [8.277, 5.341, 6.663], [3.6, 8.571, 7.402], [6.414, 0.614, 6.686], [9.93, 5.884, 8.884], [7.979, 2.709, 7.976], [6.527, 11.212, 3.548], [4.592, 6.48, 0.889], [2.058, 10.549, 2.022], [1.079, 2.386, 8.35], [1.094, 2.012, 2.879], [4.282, 10.906, 0.552], [2.783, 4.445, 10.172], [8.094, 4.276, 10.11], [3.116, 11.122, 8.868], [7.1, 2.651, 3.861], [7.804, 7.576, 5.029], [9.887, 1.252, 11.053], [4.145, 6.535, 8.867], [3.891, 11.005, 6.118], [5.459, 1.77, 1.979], [8.744, 5.487, 3.844], [10.765, 8.739, 8.444], [8.2, 8.506, 2.38], [1.599, 7.049, 1.455], [5.585, 4.207, 11.167], [9.448, 10.27, 1.257], [10.353, 3.723, 3.96], [1.448, 2.792, 5.607], [8.188, 7.779, 7.937], [6.818, 6.611, 10.168], [1.264, 2.057, 0.015], [7.473, 1.702, 10.987], [1.408, 6.916, 9.739], [3.117, 6.29, 3.418], [8.973, 10.186, 4.262], [1.861, 5.0, 7.462], [7.239, 5.883, 1.696], [4.882, 1.714, 4.728], [0.559, 11.038, 4.422], [10.486, 4.117, 6.716], [4.105, 2.079, 10.549], [1.327, 10.071, 7.036]], "Si": [[3.246, 9.82, 1.134], [11.18, 10.21, 7.906], [5.955, 1.52, 3.515], [4.823, 7.719, 8.007], [4.919, 1.049, 6.203]], "Ti": [[7.539, 6.949, 3.225], [10.199, 5.166, 2.403], [1.455, 7.028, 3.268], [8.009, 10.498, 2.723], [8.536, 11.077, 10.959], [7.274, 1.092, 8.269], [5.696, 0.821, 0.424], [0.164, 1.683, 9.838], [2.533, 5.745, 8.991], [8.995, 4.229, 8.557], [9.903, 5.414, 5.378], [8.785, 2.599, 3.284], [8.834, 2.898, 11.107]]}}, "structure_relaxed_by_dft": {"cubic_cell_side_angstrom": 11.093, "positions_angstrom": {"Ge": [[7.227, 8.141, 9.392], [3.869, 3.699, 0.004], [4.05, 1.265, 8.848], [6.104, 5.739, 0.279], [1.117, 9.822, 3.349], [4.35, 7.043, 2.504], [7.376, 6.761, 6.406], [0.32, 2.154, 4.343], [9.743, 8.461, 1.508], [9.833, 10.938, 5.131], [9.979, 7.173, 7.885], [1.477, 2.944, 1.487], [1.243, 7.776, 11.091], [2.934, 10.058, 7.179], [1.015, 3.458, 7.034]], "O": [[0.116, 11.056, 9.078], [2.519, 8.972, 10.986], [4.033, 8.73, 2.156], [5.808, 7.008, 3.45], [5.743, 8.721, 8.64], [10.096, 3.11, 9.472], [9.841, 10.544, 6.803], [6.874, 10.716, 0.872], [8.207, 9.007, 10.463], [9.729, 1.609, 4.956], [3.136, 3.534, 1.574], [5.683, 6.877, 6.714], [8.277, 11.074, 8.952], [10.736, 8.421, 0.036], [10.957, 8.659, 2.859], [8.991, 3.568, 1.659], [1.942, 8.581, 4.257], [0.105, 5.889, 3.95], [0.441, 4.346, 1.435], [8.613, 1.087, 2.608], [4.173, 2.073, 7.284], [9.678, 6.627, 1.74], [5.691, 0.74, 9.284], [10.406, 6.809, 6.23], [8.236, 5.23, 6.639], [3.538, 8.434, 7.199], [6.256, 0.672, 6.525], [9.862, 5.794, 8.873], [7.892, 2.677, 7.848], [6.34, 0.088, 3.471], [4.538, 6.336, 0.893], [2.066, 10.471, 2.052], [1.239, 2.347, 8.339], [1.166, 1.895, 2.844], [4.244, 10.796, 0.536], [2.693, 4.42, 10.047], [8.02, 4.256, 10.003], [3.089, 10.916, 8.718], [6.939, 2.746, 3.818], [7.923, 7.382, 4.919], [9.808, 1.242, 10.973], [4.146, 6.48, 8.757], [3.766, 10.911, 5.921], [5.371, 1.877, 1.859], [8.668, 5.189, 3.812], [10.708, 8.619, 8.426], [8.027, 8.427, 2.316], [1.563, 6.981, 1.531], [5.527, 4.15, 10.868], [9.336, 10.218, 1.305], [10.396, 3.592, 3.912], [1.467, 2.548, 5.585], [8.163, 7.713, 7.813], [6.732, 6.578, 9.977], [1.323, 1.957, 0.058], [7.404, 1.706, 10.864], [1.382, 6.847, 9.623], [3.12, 6.27, 3.491], [8.721, 10.02, 4.255], [1.918, 4.931, 7.293], [7.188, 5.714, 1.607], [4.689, 1.816, 4.593], [0.395, 11.081, 4.382], [10.441, 4.008, 6.682], [3.971, 2.057, 10.416], [1.242, 9.987, 6.869]], "Si": [[3.228, 9.715, 1.154], [11.029, 10.081, 7.827], [5.803, 1.631, 3.417], [4.791, 7.646, 7.844], [4.757, 1.107, 6.047]], "Ti": [[7.57, 6.763, 3.114], [10.162, 5.052, 2.406], [1.467, 7.018, 3.351], [7.809, 10.422, 2.677], [8.457, 10.976, 10.835], [7.159, 1.082, 8.107], [5.612, 0.868, 0.348], [0.215, 1.656, 9.763], [2.521, 5.705, 8.842], [8.918, 4.179, 8.44], [9.876, 5.275, 5.341], [8.662, 2.659, 3.332], [8.771, 2.888, 10.995]]}}, "run_times": ["melt and quench on the learned potential PET-MAD-S 1.6 (with VASP's single points, to correct its pressure), 6 runs (99 to 102 atoms): 8,168 to 12,811 s each on 4 vCPUs (AMD EPYC).", "r²SCAN+rVV10 relaxation in VASP, 6 runs (99 to 102 atoms): 688 to 2,841 s each on 16 vCPUs (AMD EPYC, Intel Xeon).", "r²SCAN response to a field in VASP, 4 runs (99 to 102 atoms): 2,881 to 4,097 s each on 16 vCPUs (AMD EPYC).", "r²SCAN+rVV10 force constants in VASP, 4 runs (99 to 102 atoms): 1,503 to 1,816 s each on 16 vCPUs (AMD EPYC).", "r²SCAN+rVV10 elastic constants in VASP, 5 runs (99 to 102 atoms): 1,656 to 3,212 s each on 16 vCPUs (AMD EPYC).", "HSE06 levels in VASP, 4 runs (99 to 102 atoms): 315 to 1,572 s each on 16 vCPUs (AMD EPYC).", "r²SCAN optical spectrum in VASP, 4 runs (99 to 102 atoms): 547 to 1,484 s each on 16 vCPUs (AMD EPYC, Intel Xeon).", "r²SCAN+rVV10 elastic constants in VASP, with no result: 3,276 s on 16 vCPUs (AMD EPYC)."]}